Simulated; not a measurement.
{"defect": "a vacancy of O", "place": "4.6 Å from the electrode's outer plane at interface 1, in the monoclinic HfO₂", "stack": "monoclinic HfO₂(001) between TaC(001) electrodes", "series": ["A vacancy of O (3-fold in the interior), in a stack of monoclinic HfO₂(001) between TaC(001) electrodes, by its depth"], "model": "The clean cell has 310 atoms and an area of 132 Å², with sides of 11.5 and 11.6 Å. It repeats the electrode and the oxide with no vacuum, so it's a shorted capacitor with two interfaces, whose outer planes of metal are 19.3 Å apart. The electrode is 5 atomic planes of rock-salt TaC(001). It's strained by +1.8% and +0.5% in the plane, to fit the oxide, which has r²SCAN's lattice. The oxide has its exact formula, with no further oxygen for the electrode. From interface 1 to 2, its planes of 10 cations have 13, 17, 20, 20, 20, 18 and 12 O atoms before, between and after them. The electrode has drawn O outwards, so that the oxide's outer layers are rebuilt and have O vacancies of their own. The learned potential PET-MAD annealed its faces from 2200 K, with springs that kept the electrode whole and the layers from mixing. r²SCAN took the lowest of 2 such stacks, tried 14 local disturbances on it (none of the last round lowered it by over 0.06 eV), and relaxed its atoms and period. It is one model, and a real interface has many structures. ", "method": "Plane-wave PAW DFT, with waves that fade out about a cutoff of 510 eV and end at 561, a shifted 2×2×1 k-mesh and 0.2 eV of Gaussian smearing, extrapolated to none. The meta-GGA r²SCAN and the screened hybrid HSE06 each relaxed all the atoms, and the meta-GGA LAK is a single point on r²SCAN's structures. Each functional's last run had a search for lower electronic states, and a free spin unless a note says otherwise. A hybrid gives the oxide the widest gap of these, and is the least suited to the metal. The learned potential PET-MAD relaxed 9 starts at this site. r²SCAN relaxed 3 of the resulting forms and the unrelaxed site, and then the lowest with its ions moved as for a higher and a lower charge. HSE06 began from r²SCAN's lowest, from any near rival of another charge, from the unrelaxed site, and with those moves if a level lay near the Fermi level. Before r²SCAN's lowest form was chosen, another learned potential relaxed 64 distortions of the best so far, and r²SCAN relaxed 1 of the new forms that it gave. The lattice is the clean stack's. Every formation energy includes r²SCAN's step to a 4×4×1 mesh, which is −0.00 eV. The oxide's band edges are its bulk's in the same functional, lined up by the potential at its inner atoms. The cell is neutral, so any charge on the defect comes from the electrodes, whose Fermi level sets it. Every value is for this cell's 7.5 × 10¹³ defects per cm², with no correction to a lone defect. Inside the oxide that density favours smaller charges, lowers a positive defect's levels and raises a negative one's. No value has vibrations or temperature.", "known_errors": "Against 10 measured barriers for electrons, in stacks with stoichiometric interfaces, HSE06 was 1.34 eV off on average (42% of their size), mostly too low. That failed our check, as it did no better between like cases than predicting no change. Against 8 measured barriers for electrons, in stacks with oxidised interfaces, HSE06 was 0.80 eV off on average (25% of their size), mostly too low. That failed our check, as it did no better between like cases than predicting no change. A defect's shift of the barrier had the measured sign in 9 of 9 cases in HSE06, as a median over sites, though 7 of those medians were under 0.1 eV. No formation energy or size of a shift was checked. Where this model's barriers differ from a real gate's, a defect inside the oxide can take another charge there, and its energy differs by about its charge times that. In r²SCAN, doubling the cell's area (at one k-point) lowered the formation energies of charged defects inside the oxide by 0.07 to 0.21 eV in HfO₂ (four cases, averaging 3.5% of their mean size) and by 0.4 to 0.5 eV in SiO₂ (three, 23%). It moved two in amorphous Al₂O₃ by −0.1 and +0.7 eV, the second of which had rebuilt the small cell's glass, and two at an interface by up to 0.06 eV. A harder search, from other random starts, agreed within 0.02 eV in 22 of 23 sampled cases, and lowered one O vacancy in a glass by 1.4 eV (23%). Both used only PET-MAD. Further starts from another learned potential lowered 5 of 50 cases by over 0.1 eV, by a median of 0.4 eV (19%) and up to 4.8, and the method says whether this case had those. No search annealed, so a lower form can still be missed, above all in a glass.", "conventions": "A formation energy exchanges atoms with O₂ molecules. Edges and peaks count from the Fermi level, and the near atoms' places from the defect, with z rising through the oxide from interface 1 to 2. The barrier runs from the Fermi level to the oxide's conduction edge, and HSE06's is for its own relaxed stack. The bands' shift fades towards a far electrode because the two are shorted. A peak is one in the density of Kohn–Sham states on the oxide's atoms near the defect, between −5 and +2.8 eV, and isn't a charge transition level. An orbital of both spins that lay wholly on those atoms would count as two states. The defect's charge state counts from the clean site, and is inferred from the count of electrons, the spin and the electrode's gain of Bader electrons, where those agree. Other charge states are given if they were found within 0.7 eV in r²SCAN, or 0.35 in HSE06. The electrode's gain is a tenth to four fifths of the charge, since the oxide's polarisation offsets part of it, and its outer layer can take part. The energy of moving this site's O atom elsewhere is the vacancy's formation energy plus that of the O in its new place, in a separate cell with r²SCAN's structure, so the two don't interact. A negative scavenging energy means that the electrode's interior would take it. An O that is added at the interface often takes another's site and pushes that one along it or into the oxide, so its energy depends on this model's structure.", "the_site_in_the_clean_stack_in_r²SCAN": [{"atom": "O163", "bonds_angstrom": ["Hf 2.02", "Hf 2.11", "Hf 2.28"], "bader_charge": -1.36}], "formation_energy_eV": {"HSE06": 6.4, "LAK": 6.51, "r²SCAN": 6.67}, "inferred_charge_state": {"HSE06": "0", "LAK": "0", "r²SCAN": "0"}, "other_charge_states_found_eV_higher": {"HSE06": {"+1": 0.26}, "LAK": {"+1": 0.46}, "r²SCAN": {"+1": 0.24}}, "scavenging_energies_eV": {"between the electrode's inner atoms": {"HSE06": 7.88, "LAK": 8.19, "r²SCAN": 7.88}, "in a vacancy of C that the electrode already has": {"HSE06": 4.11, "LAK": 3.85, "r²SCAN": 3.84}}, "moving_its_O_to_the_nearer_interface_eV": {"HSE06": 2.78, "LAK": 2.31, "r²SCAN": 2.67}, "agreement_of_the_functionals": {"formation_energy": "the same sign in all, with a spread of 0.27 eV, or 4% of its mean size"}, "relaxed_structure": {"HSE06": {"bonds_angstrom": {"Hf178": {"O168": 1.92, "O184": 2.02, "O198": 2.12, "O187": 2.15, "O193": 2.25}, "Hf173": {"O182": 1.94, "O152": 2.06, "O167": 2.14, "O188": 2.15, "O193": 2.21}, "Hf142": {"O133": 1.93, "O157": 2.05, "O152": 2.08, "C111": 2.33}}, "distances_across_the_vacancy_angstrom": {"Hf178–Hf173": {"now": 3.37, "clean": 3.38}, "Hf173–Hf142": {"now": 3.6, "clean": 3.47}, "Hf178–Hf142": {"now": 4.18, "clean": 4.1}}, "largest_move_of_a_host_atom_angstrom": {"within 5 Å": 0.11, "beyond": 0.04}, "near_atoms_angstrom": {"Hf178": [-0.73, 1.25, 1.39], "Hf173": [0.3, -1.92, 0.94], "Hf142": [1.02, -0.17, -2.13], "O152": [1.0, -1.91, -1.0], "O193": [-0.32, -0.6, 2.59], "O133": [-0.79, -0.7, -2.51], "O182": [1.96, -1.32, 1.74], "O187": [1.23, 1.61, 2.22], "O168": [-1.1, 2.87, 0.43], "O157": [1.1, 1.88, -2.29], "O184": [-2.67, 0.82, 1.74], "O166": [3.36, 0.74, 0.33], "O169": [-3.23, -1.63, 0.07], "O188": [-1.2, -2.97, 2.06], "Hf172": [2.67, 2.56, 1.0], "Hf149": [-2.79, -1.28, -2.36], "Hf202": [1.55, -0.25, 3.55], "O167": [0.77, -3.95, 0.45], "O198": [-1.0, 2.26, 3.24], "C111": [1.69, -0.44, -4.34]}}, "r²SCAN": {"bonds_angstrom": {"Hf178": {"O168": 1.92, "O184": 2.02, "O198": 2.13, "O187": 2.15, "O193": 2.25}, "Hf173": {"O182": 1.94, "O152": 2.06, "O167": 2.14, "O188": 2.15, "O193": 2.2}, "Hf142": {"O133": 1.94, "O157": 2.05, "O152": 2.08, "C111": 2.31}}, "distances_across_the_vacancy_angstrom": {"Hf178–Hf173": {"now": 3.38, "clean": 3.38}, "Hf173–Hf142": {"now": 3.6, "clean": 3.47}, "Hf178–Hf142": {"now": 4.17, "clean": 4.09}}, "largest_move_of_a_host_atom_angstrom": {"within 5 Å": 0.11, "beyond": 0.04}}, "r²SCAN's other form, which is the lowest in LAK": {"bonds_angstrom": {"Hf178": {"O168": 1.92, "O184": 2.03, "O198": 2.11, "O187": 2.17, "O193": 2.25}, "Hf173": {"O182": 1.93, "O152": 2.07, "O167": 2.13, "O188": 2.15, "O193": 2.19}, "Hf142": {"O133": 1.94, "O157": 2.05, "O152": 2.07, "C111": 2.34}}, "distances_across_the_vacancy_angstrom": {"Hf178–Hf173": {"now": 3.39, "clean": 3.38}, "Hf173–Hf142": {"now": 3.58, "clean": 3.47}, "Hf178–Hf142": {"clean": 4.09}}, "new_bonds_between_host_atoms_angstrom": {"O154–Hf175": 2.05}, "broken_bonds_angstrom": {"Ta124–O154": 3.47, "Hf175–O195": 3.16}, "largest_move_of_a_host_atom_angstrom": {"within 5 Å": 1.05, "beyond": 0.27}}}, "other_minima_without_the_electronic_search": {"HSE06": [{"eV_higher": 0.26, "spin_in_the_oxide_muB": 0.9}], "r²SCAN": [{"eV_higher": 0.24, "spin_in_the_oxide_muB": 0.9}]}, "electrons": {"HSE06": {"peaks_that_it_adds_in_that_gap": [{"eV": -1.1, "state": "filled", "states_on_the_near_atoms": 1.6, "mostly_on": ["Hf178", "Hf173", "Hf142"]}], "bader_electrons_gained_by_the_electrode": -0.01, "bader_charges": {"Hf178": 2.15, "Hf173": 2.23, "Hf142": 2.39}, "their_changes_from_the_clean_stack": {"Hf178": -0.57, "Hf173": -0.5, "Hf142": -0.2}, "spin_on_the_near_atoms_muB": 0.0, "shift_of_the_oxide's_bands_eV_by_distance_from_that_interface": {"5 Å": 0.0, "8 Å": 0.0, "10 Å": 0.0, "13 Å": 0.0, "15 Å": 0.0}}, "LAK": {"those_edges_as_the_layer_of_defects_shifts_them_eV": {"valence": -3.97, "conduction": 0.83}, "peaks_that_it_adds_in_that_gap": [{"eV": -0.86, "state": "filled", "states_on_the_near_atoms": 1.6, "mostly_on": ["Hf178", "Hf173", "Hf142"]}], "bader_electrons_gained_by_the_electrode": 0.1, "bader_charges": {"Hf178": 2.16, "Hf173": 2.23, "Hf142": 2.4}, "their_changes_from_the_clean_stack": {"Hf178": -0.57, "Hf173": -0.5, "Hf142": -0.19}, "spin_on_the_near_atoms_muB": 0.01, "shift_of_the_oxide's_bands_eV_by_distance_from_that_interface": {"5 Å": 0.19, "8 Å": 0.22, "10 Å": 0.18, "13 Å": 0.13, "15 Å": 0.08}}, "r²SCAN": {"peaks_that_it_adds_in_that_gap": [{"eV": -0.82, "state": "filled", "states_on_the_near_atoms": 1.6, "mostly_on": ["Hf178", "Hf173", "Hf142"]}], "bader_electrons_gained_by_the_electrode": -0.02, "bader_charges": {"Hf178": 2.12, "Hf173": 2.19, "Hf142": 2.35}, "their_changes_from_the_clean_stack": {"Hf178": -0.56, "Hf173": -0.49, "Hf142": -0.19}, "spin_on_the_near_atoms_muB": 0.0, "shift_of_the_oxide's_bands_eV_by_distance_from_that_interface": {"5 Å": 0.0, "8 Å": -0.01, "10 Å": -0.01, "13 Å": -0.01, "15 Å": 0.0}}}, "run_times": ["search of the defect's forms with the learned potential PET-MAD, 5 runs (309 to 311 atoms): 170 to 667 s each on 16 vCPUs (AMD EPYC, Intel Xeon).", "relaxation with r²SCAN, 21 runs (309 to 311 atoms): 148 to 1,848 s each on 32 vCPUs (AMD EPYC, Intel Xeon).", "single point with r²SCAN, 14 runs (309 to 311 atoms): 501 to 2,504 s each on 32 vCPUs (AMD EPYC, Intel Xeon).", "relaxations with a learned potential, and not DFT, 5 runs (309 to 311 atoms): 8 to 19 s each on one shared H100.", "single point with HSE06, 6 runs (309 to 311 atoms): 294 to 372 s each on one H200.", "relaxation with HSE06 (310 atoms): 54 s on one H200.", "relaxation with HSE06, 5 runs (309 atoms): 69 to 366 s each on one H100.", "single point with HSE06, 3 runs (309 atoms): 378 to 389 s each on one H100.", "single point with LAK, 8 runs (309 to 311 atoms): 1,358 to 6,071 s each on 32 vCPUs (AMD EPYC, Intel Xeon).", "survey of an interstitial's places with the learned potential PET-MAD, 2 runs (311 atoms): 122 to 309 s each on 16 vCPUs (AMD EPYC).", "single point with PBEsol, 5 runs (309 to 311 atoms): 833 to 1,373 s each on 32 vCPUs (AMD EPYC, Intel Xeon)."]}